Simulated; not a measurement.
{"formula": "BaHgOsO6", "space_group": "C2", "property": "spin–orbit splittings at the band edges", "method": {"name": "r²SCAN with spin–orbit coupling", "program": "dft", "known_error": "In our tests on 11 semiconductors with no atom heavier than tellurium, r²SCAN's split-off energies were typically 5% under the measured ones (in Carrier and Wei, arXiv:cond-mat/0403409), while its gaps are usually too narrow, and its spin splittings have had only one test against measurement (Sakano et al., arXiv:1205.3005)."}, "notes": ["The bands, and so the gap, were made self-consistent with spin–orbit coupling, with no atom moved.", "Coordinates of k are in the reciprocal axes of the conventional cell.", "The remaining notes are on the crystal's structure and ground state.", "The gap in r²SCAN is typically 20 to 30% too narrow, by our tests."], "structure": {"cell": {"a": 5.894, "b": 10.289, "c": 5.153, "beta": 91.43}, "sites": [["Ba", "2a", 0, 0, 0], ["Hg", "2b", 0, 0.6287, 0.5], ["Os", "2b", 0, 0.2834, 0.5], ["O", "4c", 0.1631, 0.2452, 0.2254], ["O", "4c", 0.1848, 0.3976, 0.6498], ["O", "4c", 0.1962, 0.1354, 0.66]], "relaxed_in": "r²SCAN", "starting_structure": "a calculated one from the Alexandria database"}, "values": {"r²SCAN_gap_without_the_coupling_eV": 1.47, "r²SCAN_gap_with_the_coupling_eV": 1.37, "valence_top_at": "near k = (0.56, 0.02, 0.48)", "conduction_bottom_at": "near k = (0, 0.33, 0.02)", "valence_spin_splitting_meV": 31, "conduction_spin_splitting_meV": 100}, "ground_state": {"method": "r²SCAN", "program": "dft", "energy_above_hull_meV_per_atom": 53, "magnetic_order": "none"}, "notes_on_the_results": {"notes": ["Without the coupling, neither edge is a threefold level that lies clear of the other bands, so no split-off energy is given.", "Spins at the valence edge: the band's two branches lie 31 meV apart, with their spins along [1 0 −1]. The edge is a valley away from the k-points at which time reversal makes them meet, so it has no linear coefficient. Of such points the band comes nearest to the edge at the zone-boundary point k = (0.5, 0.5, 0), 62 meV lower, near which its branches part by 2αk, with α of 0.19 eV Å roughly along [1 0 0], 0.12 roughly along [1 3 0], and next to nothing at right angles to both.", "Spins at the conduction edge: the band's two branches lie 101 meV apart, with their spins roughly along [0 1 0]. The edge is a valley away from the k-points at which time reversal makes them meet, so it has no linear coefficient. Of such points the band comes nearest to the edge at the zone-boundary point k = (0, 0, 0.5), 40 meV higher, near which its branches part by 2αk, with α of 0.12 eV Å across [2 0 −3] and next to nothing along it."]}, "run_times": {"this_property": ["r²SCAN+SOC single point with band energies (9 atoms, 64 k-points, with a search for the band edges over many further k-points): 12 s on 16 vCPUs (AMD EPYC)."]}}